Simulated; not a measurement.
{"formula": "C12H15BrN2O2", "space_group": "P2_1/m", "property": "Bader charges", "method": {"name": "r²SCAN+rVV10, with Bader's analysis of the density", "program": "our DFT code", "known_error": "In our tests on over 100 crystals, our DFT code's and VASP's mean charges of an element differed by 0.01 e in the median, and by about 0.3 e at most, in perchlorates, where our DFT code's match a calculation with all the electrons."}, "notes": ["Sites are numbered by element in the order of the structure's list, and are given only where an element's atoms differ by 0.05 e or more.", "A Bader charge is not an oxidation state: in a salt it's usually smaller, and in an alloy it also counts how the atoms share the space.", "Our own script averages the atoms' charges, and gives any maximum of the density on a bond between two like atoms of a non-metal or metalloid to those atoms.", "The remaining notes are on the crystal's structure and ground state.", "In a crystal of molecules, the gap in r²SCAN+rVV10 was typically 35 to 45% narrower than by G₀W₀ in our tests."], "values": {"mean_charges_e": {"C": 0.11, "H": 0.0, "O": -0.41, "N": -0.28, "Br": 0.04}, "charges_of_unlike_sites_e": {"C1": 0.57, "C2": 0.0, "C3": 0.05, "C4": 0.48, "C5": 0.1, "C6": 0.01, "C7": 0.01, "C8": 0.0, "C9": 0.05, "H1": 0.0, "H2": 0.0, "H3": -0.03, "H4": 0.01, "H5": -0.01, "H6": 0.01, "H7": 0.0, "H8": 0.03, "H9": 0.0, "O1": -0.35, "O2": -0.48, "N1": -0.54, "N2": -0.03}, "mean_basin_volumes_Å3": {"C": 7.6, "H": 6.7, "O": 14.6, "N": 11.0, "Br": 32.4}}, "structure": {"cell": {"a": 9.099, "b": 6.612, "c": 9.294, "beta": 98.6}, "sites": [["C", "2e", 0.0125, 0.25, 0.4943], ["C", "2e", 0.0901, 0.25, 0.1769], ["C", "2e", 0.1564, 0.25, 0.0345], ["C", "2e", 0.1556, 0.25, 0.4507], ["C", "2e", 0.2154, 0.25, 0.308], ["C", "2e", 0.4731, 0.25, 0.1522], ["C", "4f", 0.2522, 0.0608, 0.0272], ["C", "4f", 0.3112, 0.0584, 0.299], ["C", "4f", 0.3775, 0.0604, 0.157], ["H", "2e", 0.0648, 0.25, 0.9434], ["H", "2e", 0.5267, 0.25, 0.0544], ["H", "2e", 0.5612, 0.25, 0.2465], ["H", "4f", 0.0199, 0.1162, 0.1808], ["H", "4f", 0.184, 0.5756, 0.0295], ["H", "4f", 0.2411, 0.5752, 0.3033], ["H", "4f", 0.2981, 0.0589, 0.9248], ["H", "4f", 0.4004, 0.0515, 0.3918], ["H", "4f", 0.4467, 0.5746, 0.1546], ["O", "2e", 0.1617, 0.25, 0.6947], ["O", "2e", 0.3841, 0.25, 0.6093], ["N", "2e", 0.0163, 0.25, 0.6354], ["N", "2e", 0.2497, 0.25, 0.5757], ["Br", "2e", 0.825, 0.25, 0.3809]], "relaxed_in": "r²SCAN+rVV10", "starting_structure": "a measured one from the Crystallography Open Database"}, "ground_state": {"method": "r²SCAN+rVV10", "program": "our DFT code", "energy_above_hull_meV_per_atom": 329, "magnetic_order": "none"}, "run_times": {"this_property": ["Our DFT code, r²SCAN+rVV10 single point with Bader charges (64 atoms, 72 k-points): 29 s on 16 vCPUs (AMD EPYC)."]}}